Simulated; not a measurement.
{"formula": "Ce2Pt8P", "space_group": "Amm2", "property": "electric field gradients and quadrupole couplings", "method": {"name": "r²SCAN", "program": "dft", "known_error": "In our tests on 74 crystals, none a known magnet or with a U, 83 quadrupole couplings lay typically 10% from the measured ones, but small ones can be far off, and in four salts with nearly degenerate d orbitals Fe's Mössbauer splittings were mostly 1.6 to 3 times too large."}, "notes": ["The gradients are for atoms at rest. Vzz is the tensor's principal value of largest size. A site's number counts its element's sites in the structure's order.", "Spin–orbit coupling is left out, which can move the gradients at and beside Ce and Pt. In our tests it moved some heavy elements' by next to nothing, and Bi's in Bi₂Se₃ by over half.", "The gradients are those of the magnetic state, whose order, uneven filling of the orbitals or slight distortion can give a site a gradient or an asymmetry that the structure's symmetry forbids. Where it makes a site's atoms differ, the largest is given.", "The remaining notes are on the crystal's structure and ground state.", "r²SCAN leaves the 4f electron of trivalent Ce at the Fermi level, which can make an insulator a metal. A partly filled 4f shell has several states in r²SCAN, and a calculation can end in one that is up to 0.1 eV per atom above the lowest.", "r²SCAN can give a metal moments that are too large, or that the real one lacks, and can choose the wrong order."], "caution": "Some of these results are doubtful; see the notes after them.", "values": {"sites": {"Ce": {"Vzz_1e21_V_per_m2": null}, "Pt1": {"Vzz_1e21_V_per_m2": null}, "Pt2": {"Vzz_1e21_V_per_m2": null}, "Pt3": {"Vzz_1e21_V_per_m2": null}, "Pt4": {"Vzz_1e21_V_per_m2": null}, "Pt5": {"Vzz_1e21_V_per_m2": null}, "P": {"Vzz_1e21_V_per_m2": 3.56, "asymmetry": 0.15, "Vzz_axis": "along a"}}}, "structure": {"cell": {"a": 4.272, "b": 17.46, "c": 5.42}, "sites": [["Ce", "4d", 0, 0.1244, 0], ["Pt", "2a", 0, 0, 0.4898], ["Pt", "2b", 0.5, 0, 0.8636], ["Pt", "4d", 0, 0.2008, 0.5024], ["Pt", "4e", 0.5, 0.1097, 0.4949], ["Pt", "4e", 0.5, 0.247, 0.7592], ["P", "2b", 0.5, 0, 0.2717]], "relaxed_in": "r²SCAN", "starting_structure": "a calculated one from the Materials Project"}, "ground_state": {"method": "r²SCAN", "program": "dft", "energy_above_hull_meV_per_atom": 0, "magnetic_order": "ferromagnetic", "kind_of_order_is_decided_in_this_method": false}, "notes_on_the_results": {"notes": ["In 10²¹ V/m², Vzz comes out as +5.23 (asymmetry 0.45) at Ce. That isn't given as a value, since the f shell may be partly filled, and this calculation can't be relied on for which of its orbitals are filled.", "In 10²¹ V/m², Vzz comes out as +8.62 (asymmetry 0.24) at Pt1, −18.7 (asymmetry 0.26) at Pt2, −24.2 (asymmetry 0.31) at Pt3, +12.7 (asymmetry 0.62) at Pt4 and −19.7 (asymmetry 0.88) at Pt5. That isn't given as a value, since it's what is left of large parts that cancel, on which our codes have disagreed.", "By Löwdin's projections, P's p orbital along the axis of Vzz holds 1.17 electrons, and the two across it 1.20 each on average. These counts move charge from anions to cations, so they compare only between sites with like neighbours, and to about 0.03 electron. In our tests an imbalance of under 0.2 electron followed the gradient poorly.", "Where the asymmetry is near 1, Vzz's sign and axis say little.", "The remaining notes are on the crystal's structure and ground state.", "The magnetic order is undecided, since the lowest states are too close to rank with confidence."]}, "run_times": {"this_property": ["r²SCAN single point with electric field gradients, 2 runs (11 atoms, spin-polarised): 6.8 min (432 k-points) and 7.9 min (972 k-points) on 16 vCPUs (AMD EPYC).", "r²SCAN single point (11 atoms, 432 k-points, spin-polarised): 6.8 min on 16 vCPUs (AMD EPYC).", "Together these used 5.8 vCPU-hours."]}}